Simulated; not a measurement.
{"formula": "Mg2FeSbO6", "space_group": "R3", "property": "magnetic ground state among collinear orders", "method": {"name": "r²SCAN+U (U = 2.5 eV on Fe)", "program": "dft", "known_error": "On oxides and halides with a U in our tests, it told rightly whether a magnet has a net moment or is an antiferromagnet in 158 of 184, missed measured ordered moments by 0.3 μB on average, and gave an order to 10 of 11 that really have none."}, "notes": ["The moments are spins alone, and a site's is that within a sphere whose radius is about 0.4 of its atom's shortest bond.", "A label such as O1 counts that element's sites, in the structure's order.", "The values with spin–orbit coupling rest on a further run, with no atom moved and the spins started along c. All the others leave it out.", "In our tests on oxides, the gap in r²SCAN with a U missed measured ones by 0.5 eV on average, and was about as often too wide as too narrow."], "caution": "Some of these results are doubtful; see the notes after them.", "structure": {"cell": {"a": 5.149, "c": 13.812}, "sites": [["Mg", "3a", 0, 0, 0], ["Mg", "3a", 0, 0, 0.4956], ["Fe", "3a", 0, 0, 0.2104], ["Sb", "3a", 0, 0, 0.7038], ["O", "9b", 0.0385, 0.3514, 0.7719], ["O", "9b", 0.042, 0.6814, 0.2741]], "relaxed_in": "r²SCAN+U (U = 2.5 eV on Fe)", "starting_structure": "a calculated one from the Alexandria database"}, "values": {"magnetic_order": "antiferromagnetic", "kind_of_order_is_decided_in_this_method": true, "net_moment_μB_per_formula_unit": 0.0, "site_moments_μB": {"Fe": [3.98, -3.98], "O1": [0.06, -0.06], "O2": [0.11, -0.11]}, "with_spin_orbit": {"sizes_of_spin_moments_μB": {"Fe": 3.98}}, "without_it_on_the_same_k_points": {"sizes_of_spin_moments_μB": {"Fe": 3.98}}, "list_of_orders": [{"order": "the ground state's order (spins opposed in 2/3 of the Fe–Fe pairs at 5.15 Å and 2/3 at 5.48 Å)", "energy_meV_per_magnetic_atom": -6.5}, {"order": "spins opposed in none of the Fe–Fe pairs at 5.15 Å and all at 5.48 Å", "energy_meV_per_magnetic_atom": -6.2}, {"order": "spins opposed in 2/3 of the Fe–Fe pairs at 5.15 Å and 1/3 at 5.48 Å", "energy_meV_per_magnetic_atom": -4.2}, {"order": "parallel spins", "energy_meV_per_magnetic_atom": 0}]}, "ground_state": {"method": "r²SCAN+U", "program": "dft", "energy_above_hull_meV_per_atom": 16}, "notes_on_the_results": {"notes": ["By their coarse meshes of k-points, the list's energies can be several meV off.", "Spins are opposed in 2/3 of the Fe–Fe pairs at 5.15 Å and in 2/3 at 5.48 Å. The spins form alternating (012) layers, 3.7 Å apart.", "This is the lowest state found from five collinear starts. The list's distances and energies, per Fe, are from rougher runs with fewer k-points, on the structure relaxed from parallel spins. With the full k-points, and relaxed only where that promised a gain, this state lies 6.5 meV per Fe below parallel spins. The list leaves out the state without moments, which lies at +3013."]}}